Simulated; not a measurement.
{"formula": "SrPb2OsO6", "space_group": "P2_1/c", "property": "plasma frequency and Fermi velocity", "method": {"name": "r²SCAN", "program": "The DFT code and BoltzTraP2 26.3.1", "known_error": "In our tests on 28 metals, its plasma frequencies missed the measured ones by 13% in the median and were mostly too high, most of all in the magnets Fe and FeSn, at 1.7 and 2.6 times the measured."}, "notes": ["BoltzTraP2 interpolated the bands from 1410 irreducible k-points. The sums over the Fermi surface are at 300 K, without spin–orbit coupling. The plasma frequency is Drude's, unscreened. All electrons are taken to have one mean free path λ, which isn't calculated. Correlations that make electrons heavier are left out.", "These are the figures of the magnetic order that is given, and can change much with that order.", "The remaining notes are on the crystal's structure and ground state.", "Without a U, r²SCAN can turn an insulating oxide or halide with moments into a metal.", "The magnetic orders were compared without spin–orbit coupling, which is strong on Os, and can change which is lowest.", "r²SCAN can give a metal moments that are too large, or that the real one lacks, and can choose the wrong order."], "caution": "Some of these results are doubtful; see the notes after them.", "values": {"plasma_frequency_eV": 1.2, "rms_fermi_velocity_1e5_m_per_s": 1.89, "resistivity_times_mean_free_path_1e-16_ohm_m2": 69.9, "lowest_plasma_frequency_eV": 1.02, "highest_plasma_frequency_eV": 1.35, "resistivity_times_mean_free_path_along_best_axis_1e-16_ohm_m2": 59.5, "resistivity_times_mean_free_path_along_worst_axis_1e-16_ohm_m2": 93.1, "spin_polarisation_of_current_percent": 100}, "structure": {"cell": {"a": 5.606, "b": 6.364, "c": 10.115, "beta": 123.24}, "sites": [["Sr", "2a", 0, 0, 0], ["Pb", "4e", 0.2188, 0.0514, 0.7234], ["Os", "2d", 0.5, 0, 0.5], ["O", "4e", 0.1861, 0.1583, 0.4831], ["O", "4e", 0.2574, 0.7394, 0.9313], ["O", "4e", 0.3699, 0.0659, 0.2833]], "relaxed_in": "r²SCAN", "starting_structure": "a calculated one from the Alexandria database"}, "ground_state": {"method": "r²SCAN", "program": "dft", "energy_above_hull_meV_per_atom": 29, "magnetic_order": "ferromagnetic"}, "notes_on_the_results": {"notes": ["The plasma frequency is 1.35 eV at 16° from the normal to the bc plane, 1.20 along b and 1.02 at 16° from c, with a root mean square of 1.20.", "The resistivity times λ is 59.5 × 10⁻¹⁶ Ω m² at 16° from the normal to the bc plane, 65.1 along b and 93.1 at 16° from c, with a harmonic mean of 69.9.", "The mean plasma frequency is 1.20 eV for the majority spin and 0.00 eV for the minority spin, which add in squares. In these sums the two spins have 0.23 and 0.00 states per eV and atom. With one relaxation time, the current's spin polarisation is 100%, in favour of the majority spin.", "In this method it has few carriers, whose number rests on a slight overlap of the bands, so these figures are only rough."]}, "run_times": {"this_property": ["r²SCAN single point with band energies, 9 runs (20 atoms, 384 k-points, spin-polarised): from 28 s (bands at 77 k-points) to 2.1 min (bands at 470 k-points) on 16 vCPUs, summing to 9.6 min.", "BoltzTraP2, band interpolation and Boltzmann transport, 4 runs (20 atoms, 9 bands): from 3 s (77 irreducible k-points) to 14 s (1,410 irreducible k-points) on 4 vCPUs (AMD EPYC), summing to 24 s.", "Together these used 2.6 vCPU-hours."]}}